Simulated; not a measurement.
{"formula": "La3Co4Ni2", "space_group": "C2/m", "property": "magnetic moments under pressure", "method": {"name": "r²SCAN, from cells of slightly less and more volume with the shape and atoms relaxed, at 0 K", "program": "dft", "known_error": "In our tests of r²SCAN on three strongly magnetic metals, the net moment's fall with pressure was within 12% of the measured one in two of them, but three times too small in YFe₂, and in 29 crystals whose d ln m/d ln V was 1 or more, another meta-GGA found no magnetic order in half, and typically differed by a factor of two in the rest."}, "notes": ["The remaining notes are on the crystal's structure and ground state.", "r²SCAN puts the magnetic metals Cr, Fe and Co too low in energy beside many of their compounds, so one that has been made can seem unstable, most of all where that element is among its competing phases.", "r²SCAN can give a metal moments that are too large, or that the real one lacks, and can choose the wrong order."], "values": {"log_moment_slope_with_log_volume": 1.01, "hydrostatic_bulk_modulus_GPa": 84.1}, "structure": {"cell": {"a": 11.021, "b": 3.957, "c": 8.197, "beta": 98.66}, "sites": [["La", "2a", 0, 0, 0], ["La", "4i", 0.3366, 0, 0.3381], ["Co", "4i", 0.0524, 0, 0.3934], ["Co", "4i", 0.2761, 0, 0.9451], ["Ni", "4i", 0.3861, 0, 0.7294]], "relaxed_in": "r²SCAN", "starting_structure": "a calculated one from the Alexandria database"}, "ground_state": {"method": "r²SCAN", "program": "dft", "energy_above_hull_meV_per_atom": 95, "magnetic_order": "antiferromagnetic"}, "notes_on_the_results": {"notes": ["With 2% less and more volume (steps of 0.02 in ln V), and the shape and atoms relaxed, in the same magnetic order, the pressure changes by +1.75 and −1.62 GPa, which is a bulk modulus of 84.1 GPa. Each 1% of volume changes a by 0.39%, b by 0.26% and c by 0.33%, and the angles too.", "The integral of the spin density's size, which is 1.12 μB per atom, changes by −2.05% when squeezed and by +1.98% when stretched, so d ln m/d ln V is 1.01."]}, "run_times": {"this_property": ["r²SCAN relaxation in a fixed cell, 7 runs (18 atoms, 300 k-points, spin-polarised): from 48 s (1 step) to 1.7 min (4 steps) on 16 vCPUs (AMD EPYC), summing to 8.7 min."]}}